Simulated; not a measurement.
{"formula": "Ga2GeTe4", "space_group": "I-4", "property": "electric field gradients and quadrupole couplings", "method": {"name": "r²SCAN+rVV10", "program": "dft", "known_error": "In our tests on 74 crystals, 83 quadrupole couplings of various elements lay typically 10% from the measured ones, and within 25% four times in five, though small ones can be far off."}, "notes": ["The gradients are for atoms at rest. Vzz is the tensor's principal value of largest size. A coupling is the size of eQVzz/h, for the isotope's tabulated quadrupole moment Q (Stone, IAEA, INDC(NDS)-0833, 2021). A site's number counts its element's sites in the structure's order.", "Spin–orbit coupling is left out, which can move the gradients at and beside Te. In our tests it moved some heavy elements' by next to nothing, and Bi's in Bi₂Se₃ by over half."], "caution": "The crystal's structure or ground state is in some doubt; see the notes after the results.", "structure": {"cell": {"a": 6.429, "c": 11.164}, "sites": [["Ga", "2a", 0, 0, 0], ["Ga", "2c", 0, 0.5, 0.25], ["Ge", "2b", 0, 0, 0.5], ["Te", "8g", 0.2245, 0.2378, 0.8591]], "relaxed_in": "r²SCAN+rVV10", "starting_structure": "a calculated one from the Open Quantum Materials Database"}, "values": {"sites": {"Ga1": {"Vzz_1e21_V_per_m2": -0.91, "asymmetry": 0.0, "Vzz_axis": "along c", "isotope": "69Ga", "quadrupole_coupling_size_MHz": 3.77, "highest_NQR_line_MHz": 1.89}, "Ga2": {"Vzz_1e21_V_per_m2": 2.3, "asymmetry": 0.0, "Vzz_axis": "along c", "isotope": "69Ga", "quadrupole_coupling_size_MHz": 9.5, "highest_NQR_line_MHz": 4.75}, "Ge": {"Vzz_1e21_V_per_m2": 1.61, "asymmetry": 0.0, "isotope": "73Ge", "quadrupole_coupling_size_MHz": 7.62, "highest_NQR_line_MHz": 1.27}, "Te": {"Vzz_1e21_V_per_m2": -25.8, "asymmetry": 0.59}}}, "ground_state": {"method": "r²SCAN+rVV10", "program": "dft", "energy_above_hull_meV_per_atom": 109, "magnetic_order": "none"}, "notes_on_the_results": {"notes": ["By Löwdin's projections, Ga1's p orbital along the axis of Vzz holds 0.66 electrons, and the two across it 0.64 each on average; Ga2's p orbital along the axis of Vzz holds 0.62 electrons, and the two across it 0.65 each on average. These counts move charge from anions to cations, so they compare only between sites with like neighbours, and to about 0.03 electron. In our tests an imbalance of under 0.2 electron followed the gradient poorly.", "The remaining notes are on the crystal's structure and ground state.", "In r²SCAN+rVV10, a gap as narrow as this crystal's is often half the real one, or less."]}, "run_times": {"this_property": ["r²SCAN+rVV10 single point with electric field gradients (7 atoms, 200 k-points): 30 s on 4 vCPUs (AMD EPYC).", "r²SCAN+rVV10 single point (7 atoms, 200 k-points): 39 s on 4 vCPUs (AMD EPYC).", "Together these used 4.6 vCPU-minutes."]}}